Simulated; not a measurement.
{"formula": "Bi12SnO20", "space_group": "I23", "property": "Seebeck coefficient against doping and temperature", "of": {"carriers": "holes"}, "method": {"name": "Boltzmann equation at a constant relaxation time, on HSE06's bands with spin–orbit coupling, as our own script fitted them to its levels and r²SCAN's", "program": "The DFT code and BoltzTraP2 26.3.1"}, "notes": ["BoltzTraP2 interpolated the bands from 55 k-points that symmetry leaves distinct, and misses further points near the edges by about 2 meV.", "Each mass is that of one parabolic band with as many holes and the same conductivity or Seebeck coefficient.", "While one sign of carrier conducts, the coefficient depends on how the relaxation time changes with energy, and not on its length. The second set of values has scattering in proportion to the density of states, which in doped crystals missed measurements by more, nearly always falling short, and sometimes had the wrong sign.", "Doping only moves the Fermi level in the static crystal's bands, which is crude at 10²¹ per cm³. Phonon drag and polarons are left out, and whether the crystal can be so doped or so heated isn't calculated.", "The remaining notes are on the crystal's structure and ground state.", "With spin–orbit coupling a gap in r²SCAN is usually too narrow, so it needn't be nearer the real one than the gap without."], "caution": "Some of these results are doubtful; see the notes after them.", "values": {"net_doping_per_cm3": [1e+18, 1e+19, 1e+20, 1e+21], "seebeck_coefficient_microvolt_per_K": {"300 K": [590, 394, 210, 78], "600 K": [703, 505, 310, 141], "900 K": [762, 564, 367, 181]}, "seebeck_coefficient_with_scattering_by_density_of_states_microvolt_per_K": {"300 K": [498, 303, 135, 11], "600 K": [614, 416, 223, 58], "900 K": [679, 481, 285, 103]}, "conductivity_over_relaxation_time_1e18_per_ohm_m_s": {"300 K": [0.022, 0.22, 2.1, 16], "600 K": [0.017, 0.17, 1.6, 13], "900 K": [0.012, 0.12, 1.2, 10]}, "fermi_level_below_the_valence_band_top_eV": {"300 K": [-0.11, -0.05, 0.02, 0.14], "600 K": [-0.29, -0.17, -0.05, 0.1], "900 K": [-0.5, -0.32, -0.14, 0.05]}, "conductivity_mass_in_electron_masses": {"300 K": [1.3, 1.3, 1.3, 1.7], "600 K": [1.7, 1.7, 1.7, 2.2], "900 K": [2.3, 2.3, 2.4, 2.8]}, "seebeck_mass_in_electron_masses": {"300 K": [2.1, 2.1, 2.3, 2.7], "600 K": [2.5, 2.5, 2.6, 2.8], "900 K": [2.7, 2.7, 2.7, 2.7]}, "highest_power_factor_over_relaxation_time_1e10_W_per_m_K2_s": {"300 K": 11, "600 K": 26, "900 K": 33}, "doping_at_that_power_factor_per_cm3": {"300 K": 3e+20, "600 K": 8e+20, "900 K": 1e+21}, "seebeck_coefficient_at_that_power_factor_microvolt_per_K": {"300 K": 136, "600 K": 155, "900 K": 181}, "gap_of_these_bands_eV": 3.21}, "structure": {"cell": {"a": 10.26}, "sites": [["Bi", "24f", 0.0153, 0.1767, 0.3198], ["Sn", "2a", 0, 0, 0], ["O", "8c", 0.1888, 0.1888, 0.1888], ["O", "8c", 0.3894, 0.3894, 0.3894], ["O", "24f", 0.0119, 0.3661, 0.7455]], "relaxed_in": "r²SCAN", "starting_structure": "a calculated one from the Materials Cloud three-dimensional crystals database, as copied in the data set Massive Atomic Diversity"}, "ground_state": {"method": "r²SCAN", "program": "dft", "energy_above_hull_meV_per_atom": 16, "magnetic_order": "none"}, "notes_on_the_results": {"notes": ["The bands are r²SCAN's, corrected by a fit to HSE06's own levels at 33 k-points. Near the edges the fit misses a point that is left out of it by about 7 meV, on average.", "The bands have a gap of 3.21 eV, against a gap of 2.58 eV in r²SCAN with spin–orbit coupling.", "Within 0.3 eV of their top, the valence bands have maxima at Γ (one valley, shared by 2 bands), at Γ (one valley, 0.03 eV lower), at a point near k = (0.18, 0.05, 0) (one valley, 0.17 eV lower) and at Γ (one valley, 0.25 eV lower). Here k is in the reciprocal axes of the conventional cell. Valleys with a barrier of under 15 meV between them count as one.", "The highest power factor is sought among the dopings of 10¹⁷ to 10²¹ per cm³ that give the coefficient the carriers' own sign, and leave the Fermi level within 0.5 eV of the gap. At 900 K it is still rising at one of those limits.", "The remaining notes are on the crystal's structure and ground state.", "The ground state's band edges weren't searched for again with spin–orbit coupling, so its gap with that may be too wide.", "Without spin–orbit coupling, a wide gap in r²SCAN of an oxide of Bi is typically within about 10% of the measured edge of absorption."], "on_the_method": {"known_error": "In our only tests with gaps over 1 eV in r²SCAN, on three oxides and TiCoSb, whose gaps reach 2.2 eV, it fell short of all 14 measured coefficients, typically by a third."}}, "run_times": {"this_property": ["r²SCAN+SOC single point with band energies, 5 runs (33 atoms, 3×3×3 k-mesh): from 30 s (bands at 3 k-points) to 2.2 min (bands at 38 k-points) on 16 vCPUs, summing to 6.3 min.", "Gaussian-process model of a hybrid's correction to the bands, 3 runs: 1 to 2 s each on 4 vCPUs (AMD EPYC), summing to 5 s.", "HSE06+SOC single point with band energies, 5 runs (33 atoms, 2×2×2 k-mesh, bands at 6 k-points, light settings): 5.0 to 6.6 min each on 32 vCPUs (AMD EPYC), summing to 29 min.", "BoltzTraP2, band interpolation and Boltzmann transport (33 atoms, 34 bands, 55 irreducible k-points): 7 s on 4 vCPUs (AMD EPYC).", "BoltzTraP2, band interpolation and search for valleys (33 atoms, 34 bands, 55 irreducible k-points): 3 s on 4 vCPUs (AMD EPYC).", "Together these used 17 vCPU-hours."]}}